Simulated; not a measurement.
{"formula": "WCr3B4", "space_group": "Imm2", "property": "magnetocrystalline anisotropy and orbital moments", "method": {"name": "r²SCAN with spin–orbit coupling, in the projected form, by second variation, summed by tetrahedra, without the spins' canting", "program": "dft", "known_error": "On 20 ferromagnetic metals in our tests, given their measured structures and orders, it had the measured easy direction for 16 and the anisotropy constant within a factor of two for 10, but another order can reverse its sign. r²SCAN has no unique form for spins that can tilt. On 60 random magnets with small cells, in the DFT code but with smearing, older PAW data and coarser k-meshes, the spin–orbit part in its multicollinear form, which we trust less, differed from the projected form's by a median of 21%, and had the other sign for 6."}, "notes": ["With so heavy an element, second variation can be a third off a self-consistent result.", "The anisotropy is for 0 K, and includes the dipolar energy. We haven't tested the orbital moments against measurements.", "The remaining notes are on the crystal's structure and ground state.", "r²SCAN puts the magnetic metals Cr, Fe and Co too low in energy beside many of their compounds, so one that has been made can seem unstable, most of all where that element is among its competing phases.", "r²SCAN can give a metal moments that are too large, or that the real one lacks, and can choose the wrong order."], "values": {"anisotropy_constant_MJ_per_m3": 0.58, "anisotropy_energy_meV_per_magnetic_atom": 0.13, "easy_axis": "[−0.23 1 0]", "hard_axis": "[1 0.23 0]", "direction_is_clear_of_the_k_point_error": true, "orbital_moments_μB": {"spins along [−0.23 1 0]": {"Cr3": 0.022}, "spins along c": {"Cr3": 0.006}}}, "structure": {"cell": {"a": 2.977, "b": 2.995, "c": 15.99}, "sites": [["W", "2a", 0, 0, 0], ["Cr", "2a", 0, 0, 0.3942], ["Cr", "2b", 0, 0.5, 0.2538], ["Cr", "2b", 0, 0.5, 0.6485], ["B", "2a", 0, 0, 0.5487], ["B", "2a", 0, 0, 0.8531], ["B", "2b", 0, 0.5, 0.1129], ["B", "2b", 0, 0.5, 0.7905]], "relaxed_in": "r²SCAN", "starting_structure": "a calculated one from the Open Quantum Materials Database"}, "ground_state": {"method": "r²SCAN", "program": "dft", "energy_above_hull_meV_per_atom": 7, "magnetic_order": "antiferromagnetic"}, "notes_on_the_results": {"notes": ["In the calculated order, spins are opposed in half of the Cr2–Cr3 pairs at 2.70 Å and in all of the Cr2–Cr2 pairs at 2.98 Å. An element's sites are numbered as they come in the structure. The real crystal's pattern can be another.", "Spin–orbit coupling is added to the collinear state by second variation. In r²SCAN the spin moments within atomic spheres are Cr2 ±1.23, Cr3 ±1.19 μB.", "The easiest direction is [−0.23 1 0]. Spins along c cost 0.128 meV per magnetic atom more, and along [1 0.23 0], the hardest, 0.170. The barrier between the first two is K = 0.58 MJ/m³, to within about 0.01 from the k-points and how they are summed. The order has less symmetry than the crystal, and this is for the domain whose spins are reversed by the shortest step along [1 −1 1] and kept by that along [111].", "In meV per magnetic atom, the energy along c less that along [−0.23 1 0] is made of +0.128 from spin–orbit coupling in second variation with smearing, +0.003 from removing the smearing and −0.003 from the dipolar fields between the atoms (without a sample's shape). Half the change in each element's spin–orbit energy is W +0.131, Cr −0.004, B +0.000. That splits what two elements cause together equally between them, and would add up to the first part if second order were exact.", "Orbital moments are means over a site's atoms, projected on orthogonalised (Löwdin) atomic orbitals, in second variation, and positive where parallel to the atom's spin.", "The dipolar part is summed over the spin density of the run without spin–orbit coupling. It leaves out each atom's field on itself, taking an atom to be all the points that lie nearest to it.", "In its projected form, r²SCAN sees the spin density only along the direction that is being tested, so a tilt of the spins away from that direction has no exchange field. Symmetry lets the spins cant when they lie along some of these directions. The projected form leaves out the energy of that canting, which can exceed the whole anisotropy, and reverse its sign.", "The finest k-mesh has 2,688 points. The directions' energies are summed on it by tetrahedra, which have no smearing but converge more slowly with the k-mesh. The density, the spin and orbital moments and the elements' shares have a Gaussian smearing of 0.1 eV. The PAW data and the cutoff, of 528 eV, are the defaults of the DFT code."]}, "run_times": {"this_property": ["r²SCAN single point (16 atoms, 336 k-points, spin-polarised): 47 s on 8 vCPUs (Intel Xeon).", "NumPy and SciPy, dipolar sum over the spin density: 4 s on 8 vCPUs (Intel Xeon).", "r²SCAN single point with force-theorem magnetic anisotropy, continued from the converged state (16 atoms, 336 k-points, 2,688-point k-mesh for the non-self-consistent bands, spin-polarised): 12 min on 8 vCPUs (Intel Xeon).", "Together these used 1.7 vCPU-hours."]}}